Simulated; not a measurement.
{"formula": "CePuBr4", "space_group": "P2/m", "property": "magnetic ground state among collinear orders", "method": {"name": "r²SCAN+rVV10", "program": "dft", "known_error": "On compounds of Ce, Yb and the actinides in our tests, it told rightly whether a magnet has a net moment or is an antiferromagnet in 29 of 41, and gave moments to 30 of 43 that have no magnetic order."}, "notes": ["The moments are spins alone, and a site's is that within a sphere whose radius is about 0.4 of its atom's shortest bond.", "r²SCAN leaves the 4f electron of trivalent Ce at the Fermi level, which can make an insulator a metal. A partly filled 4f shell has several states in r²SCAN, and a calculation can end in one that is up to 0.1 eV per atom above the lowest.", "A partly filled 5f shell has several states in r²SCAN, and a calculation can end in one that is up to 0.1 eV per atom above the lowest, with another gap and another ranking of the magnetic orders. In our tests, r²SCAN's volumes for metals with moments on plutonium ran from 6% too small to 10% too large.", "The moments on plutonium are the spins alone, without the orbital moment, which opposes the spin and is usually as large or larger. The real moments on plutonium, and their order, may be quite different, and in many such metals they vanish. With five 5f electrons plutonium's real moment is about 1 μB at most, and with six it is zero, so a larger spin here doesn't mean a larger real moment.", "Spin–orbit coupling, which is left out, splits the 5f bands of plutonium, and DFT can miss strong correlation in them, so the real states at the Fermi level may be quite different.", "Without a U, r²SCAN+rVV10 can turn an insulating oxide or halide with moments into a metal.", "r²SCAN+rVV10 can give a metal moments that are too large, or that the real one lacks, and can choose the wrong order.", "The moment on Ce is the spin alone, without the orbital moment, which opposes the spin and is usually larger."], "caution": "Some of these results are doubtful; see the notes after them.", "values": {"magnetic_order": "antiferromagnetic", "kind_of_order_is_decided_in_this_method": false, "net_moment_μB_per_formula_unit": 0.0, "site_moments_μB": {"Ce": [1.41, -1.41], "Pu": [5.34, -5.34]}, "list_of_orders": [{"order": "the ground state's order (spins opposed in none of the Pu–Pu pairs at 3.97 Å, half at 6.89 Å and none of the Ce–Pu pairs at 3.97 Å)", "energy_meV_per_magnetic_atom": -1.7}, {"order": "parallel spins", "energy_meV_per_magnetic_atom": 0}, {"order": "spins opposed in none of the Pu–Pu pairs at 3.97 Å, 1/4 at 6.89 Å and none of the Ce–Pu pairs at 3.97 Å", "energy_meV_per_magnetic_atom": 1.5}, {"order": "spins opposed in all of the Pu–Pu pairs at 3.97 Å, all at 6.89 Å and half of the Ce–Pu pairs at 3.97 Å", "energy_meV_per_magnetic_atom": 122}]}, "structure": {"cell": {"a": 6.988, "b": 4.073, "c": 6.755, "beta": 89.77}, "sites": [["Ce", "1a", 0, 0, 0], ["Pu", "1e", 0.5, 0.5, 0], ["Br", "2m", 0.3369, 0, 0.2718], ["Br", "2n", 0.1703, 0.5, 0.7243]], "relaxed_in": "r²SCAN+rVV10", "starting_structure": "a calculated one from the Alexandria database"}, "ground_state": {"method": "r²SCAN+rVV10", "program": "dft", "energy_above_hull_meV_per_atom": 78}, "notes_on_the_results": {"notes": ["A second start reached a lower form with another magnetic state, so the kind of order isn't decided.", "By their coarse meshes of k-points, the list's energies can be several meV off.", "The crystal's relaxation moved far from the starting structure.", "Started from a learned potential's guess instead, DFT relaxes the crystal into another form, with space group P2/m and 32.09 Å³ per atom, which is 19 meV per atom lower, and which the energy above the hull doesn't count. That form is ferrimagnetic, with moments of up to 5.37 μB within atomic spheres.", "Pu spins are parallel out to 4.07 Å, and opposed in all of the Pu–Pu pairs at 6.76 Å and in none at 6.99 Å. Ce spins are parallel out to 4.07 Å, and opposed in all of the Ce–Ce pairs at 6.76 Å and in none at 6.99 Å. The spins form alternating (001) layers, 6.8 Å apart.", "This is the lowest state found from 16 collinear starts. The list's distances and energies, per Ce or Pu atom, are from rougher runs with fewer k-points, on the structure relaxed from parallel spins. With the two compared states relaxed and with the full k-points, this state lies 11.6 meV per Ce or Pu atom below parallel spins. The list leaves out further states, from +49 up.", "Its bands and formation energy have no values with spin–orbit coupling, since the run with it ended with other moments than the run without, which may or may not be the coupling's doing.", "The sizes of their spin moments in μB with the coupling, and in brackets without it, are: Ce 1.10 (1.41), Pu 5.13 (5.36)."]}}